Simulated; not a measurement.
{"formula": "CsAgHBr3", "space_group": "C2/m", "property": "spin–orbit splittings at the band edges", "method": {"name": "r²SCAN with spin–orbit coupling", "program": "dft", "known_error": "In our tests on 11 semiconductors with no atom heavier than tellurium, r²SCAN's split-off energies were typically 5% under the measured ones (in Carrier and Wei, arXiv:cond-mat/0403409), while its gaps are usually too narrow, and its spin splittings have had only one test against measurement (Sakano et al., arXiv:1205.3005)."}, "notes": ["The bands, and so the gap, were made self-consistent with spin–orbit coupling, with no atom moved.", "The crystal has an inversion, which with time reversal keeps every level twofold, so no band's spins are split.", "Coordinates of k are in the reciprocal axes of the conventional cell.", "The remaining notes are on the crystal's structure and ground state.", "r²SCAN+rVV10 puts Cu's and Ag's filled d levels too high, so such a compound's gap is typically 1 to 2 eV too narrow, and can close."], "values": {"r²SCAN_gap_without_the_coupling_eV": 2.88, "r²SCAN_gap_with_the_coupling_eV": 2.87, "valence_top_at": "zone-boundary point k = (0, 0, 0.5)", "conduction_bottom_at": "Γ", "valence_spin_splitting_meV": 0, "valence_spin_splitting_coefficient_α_eV_Å": 0, "conduction_spin_splitting_meV": 0, "conduction_spin_splitting_coefficient_α_eV_Å": 0}, "structure": {"cell": {"a": 12.724, "b": 7.788, "c": 8.416, "beta": 116.3}, "sites": [["Cs", "4i", 0.2129, 0, 0.6986], ["Ag", "4g", 0, 0.1962, 0], ["H", "4i", 0.3905, 0, 0.2433], ["Br", "4i", 0.2654, 0, 0.1941], ["Br", "8j", 0.0417, 0.2503, 0.3104]], "relaxed_in": "r²SCAN+rVV10", "starting_structure": "a calculated one from the Alexandria database"}, "ground_state": {"method": "r²SCAN+rVV10", "program": "dft", "energy_above_hull_meV_per_atom": 84, "magnetic_order": "none"}, "notes_on_the_results": {"notes": ["Without the coupling, neither edge is a threefold level that lies clear of the other bands, so no split-off energy is given."]}, "run_times": {"this_property": ["r²SCAN single point, 2 runs (12 atoms): 8 s (24 k-points) and 14 s (100 k-points) on 4 vCPUs (Intel Xeon).", "r²SCAN single point with band energies (12 atoms, 24 k-points, bands at 61 k-points): 10 s on 16 vCPUs (Intel Xeon).", "r²SCAN single point with band energies (12 atoms, 24 k-points, bands at 10 k-points): 10 s on 4 vCPUs (Intel Xeon).", "r²SCAN+SOC single point with band energies (12 atoms, 24 k-points, with a search for the band edges over many further k-points): 7 s on 16 vCPUs (AMD EPYC).", "Together these used 6.7 vCPU-minutes."]}}